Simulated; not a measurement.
{"formula": "CsRuSe2", "space_group": "C2/c", "property": "refractive index and optical absorption", "method": {"name": "r²SCAN+rVV10 by independent particles, moved to HSE06's gap, without excitons, local fields, phonons or spin–orbit coupling", "program": "dft", "known_error": "We have no test on magnets, and in our tests on 54 other crystals with direct gaps over 1.2 eV, it missed the refractive index measured below the gap by 3% on average."}, "notes": ["The onsets share the error of HSE06's gap. In our one test on a magnet of a 4d or 5d metal HSE06's gap was about 2 eV wider than the measured one, and in 44 magnetic insulators of 3d metals it missed by 0.7 eV on average.", "Coordinates of k are in the reciprocal axes of the conventional cell.", "The remaining notes are on the crystal's structure and ground state.", "r²SCAN+rVV10 can choose the wrong magnetic order, or give one to a crystal that really has none."], "caution": "Some of these results are doubtful; see the notes after them.", "structure": {"cell": {"a": 7.798, "b": 12.143, "c": 5.62, "beta": 111.24}, "sites": [["Cs", "4e", 0, 0.1383, 0.25], ["Ru", "4e", 0, 0.4996, 0.25], ["Se", "8f", 0.189, 0.3886, 0.0942]], "relaxed_in": "r²SCAN+rVV10", "starting_structure": "a calculated one, made by putting other elements into a structure from the Materials Project or the Crystallography Open Database and relaxing it with the learned potential PET-OMat"}, "values": {"refractive_index_at_long_wavelengths": 2.94, "electronic_permittivity": 8.81, "refractive_index_at_589_nm": 3.2, "refractive_index_at_589_nm_by_polarisation": {"at 33° from a": 2.78, "along b": 2.79, "at 12° from c": 4.01}, "birefringence_at_long_wavelengths": 0.827, "birefringence_at_589_nm": 1.222, "abbe_number": null, "onset_of_direct_absorption_at_1_per_μm_eV": 1.25, "onset_above_band_gap_eV": 0.29, "onset_of_direct_absorption_at_10_per_μm_eV": 1.39, "direct_absorption_at_589_nm_per_μm": 23, "efficiency_of_an_ideal_solar_cell_0.5_μm_thick_by_direct_absorption_percent": 23.1}, "ground_state": {"method": "r²SCAN+rVV10", "program": "dft", "energy_above_hull_meV_per_atom": 96, "magnetic_order": "antiferromagnetic"}, "notes_on_the_results": {"notes": ["Every transition is moved up by 0.82 eV, which makes the least direct gap 1.25 eV, as in HSE06. The band gap in HSE06 is 0.97 eV, and without phonons nothing is absorbed between the two.", "The transition across r²SCAN+rVV10's least direct gap, at a point near k = (0.19, 0.05, −0.5), is weak: its Kane energy 2|p|²/m is 0.08 eV, as a mean over polarisations. No transition at that point up to 3.0 eV higher has a mean Kane energy of 1 eV.", "Some polarisation reaches 1 per μm at 1.25 eV, and at 1.34 eV all of them do, a spread of 0.09 eV. The first polarisation lies at 8° from a and the last nearly perpendicular to the ab plane, 89° apart.", "Up to 8 eV, the mean ε₂, smoothed by 0.1 eV, has 5 peaks, of which the lowest in energy and the most prominent are 6.8 at 1.5 eV, 9.8 at 2.5 eV, 6.5 at 3.6 eV and 6.5 at 5.7 eV.", "Light of 589 nm lies above the direct gap, so the index there is the real part of a complex one, which we haven't tested and which can change fast with the wavelength. The mean index doesn't rise from 656 nm to 486, where it is 3.71 and 2.65, so it has no Abbe number.", "The mean indices, the absorption, its onsets and the efficiency are from n and k averaged over the three principal polarisations, whose permittivities are the eigenvalues of the complex tensor. The electronic permittivity is the mean of those eigenvalues in the static limit, and so needn't be the mean index squared. At 589 nm the three polarisations have indices of 2.79, 2.79 and 4.02, and coefficients 4πk/λ of 9.3, 14 and 46 per μm. The onsets that are given for single polarisations are for linear ones, which needn't be these. Where the polarisations differ much, a real film or powder can be far from their mean, depending on its grains' size and orientation.", "Sunlight (AM1.5G) offers 50.1 mA/cm² above the band gap of 0.97 eV, of which a film 500 nm thick on a mirror, with no reflection at its front, absorbs 37.4 by direct transitions. With only the radiative loss of a perfect absorber with that gap, a film's efficiency would be 23.1%. That is as uncertain as the absorption near the edge.", "The shift exceeds the gap that it corrects, so the strength of the absorption near the edge is uncertain. Where that absorption is strong, the index is uncertain too, even at long wavelengths. In a magnet one shift for all transitions is crude, and those within an ion's own shell, which colour many such crystals, are missing.", "HSE06 can hold up moments and open a false gap in a compound of a 4d or 5d metal that is really a metal, as many ruthenates and molybdates are.", "The remaining notes are on the crystal's structure and ground state.", "Calculated moments can open a gap as narrow as this crystal's in one that is really a metal, as r²SCAN's do in TaSe₂, though a real gap may also be wider.", "The ground state leaves out spin–orbit coupling, which is strong on Ru, and can change or remove the moments, and with them the order and any gap."]}, "run_times": {"this_property": ["HSE06 single point with band energies (8 atoms, 36 k-points, bands at 10 k-points, spin-polarised): 70 s on 16 vCPUs (Intel Xeon).", "PBEsol+U single point (8 atoms, 12 k-points, spin-polarised): 4 s on 4 vCPUs (AMD EPYC).", "HSE06 single point (8 atoms, 36 k-points, spin-polarised): 40 s on 16 vCPUs (Intel Xeon).", "r²SCAN+rVV10 single point with independent-particle optics (8 atoms, 175 k-points, 111 bands, k·p interpolation between the k-points, spin-polarised): 51 s on 16 vCPUs (AMD EPYC).", "r²SCAN+rVV10 single point with independent-particle optics (8 atoms, 175 k-points, 1 k-point for the optics, 22 empty bands, spin-polarised): 39 s on 16 vCPUs (AMD EPYC).", "Together these used 54 vCPU-minutes."]}}